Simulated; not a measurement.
{"series": "Cu in place of Si at the interfaces of CoSi (B20)", "what_changes": "the other material or the faces that meet", "about": "These values are gathered from the members' own records, and the series may have further members that aren't given here. A pair of members is compared in the methods that have both. The methods disagree on it if two put it in opposite orders, each by more than any stated margin, and it's otherwise too close to tell if one is within that margin. Signs are counted likewise. A percentage is null where the mean size is within the margin. Agreement between methods doesn't show that they're right.", "quantities": [{"quantity": "segregation energy, in eV: the guest's lowest form at the interface less its lowest in the bulk, so negative where it's bound", "methods_and_checks": ["r²SCAN relaxations, from a learned potential's search, with the other methods as single points on those structures, scaled to their own lattices. They're at 0 K, with one guest in a small periodic cell. A guest is kept to its named sort of site, in the bulk too, though it may prefer another. In our tests on 6 cases at interfaces, twice the area moved the lowest segregation energy by 0.04 eV on average (8% of the mean size, and at most 0.11 eV), and the change in the work of separation by 0.07 eV on average (8% of the mean size, and at most 0.18 eV). Harder searches on other potentials found a form over 0.05 eV lower, in the bulk or at the interface, in none of 20 random cases, and on the faces in 4 of 20. None of those tests had a compound wire or SiO2. Too few measurements could be compared to pass or fail our segregation energies at interfaces. Against the only one, a loosely measured enthalpy at Al's interface with Al₂O₃, r²SCAN bound the guest too weakly, by 57% of the measured size."], "members": [{"member": "coincidence interface of B20 CoSi(001) with Ti-terminated TiN(111)", "note": "r²SCAN gives CoSi moments here that are probably that functional's error, and which have moved its values at such interfaces by up to about 30%. So the other methods are the better guide. In r²SCAN, at the interface, the cell without the guest is magnetic, which may be an artefact.", "r²SCAN": -0.71, "PBEsol": -0.59, "RPBE": -0.55}, {"member": "coincidence interface of B20 CoSi(001) with Ta-terminated WC-type TaN(0001)", "note": "r²SCAN gives CoSi moments here that are probably that functional's error, and which have moved its values at such interfaces by up to about 30%. So the other methods are the better guide. In r²SCAN, at the interface, the cell without the guest is magnetic, which may be an artefact.", "r²SCAN": -0.85, "PBEsol": -0.83, "RPBE": -0.75}, {"member": "coincidence interface of B20 CoSi(001) with O-terminated α-quartz SiO2(0001)", "note": "r²SCAN gives CoSi moments here that are probably that functional's error, and which have moved its values at such interfaces by up to about 30%. So the other methods are the better guide. In r²SCAN, PBEsol and RPBE, at the interface, the cell without the guest is magnetic, which may be an artefact. The clean interface already has Si on a site of the crystal's Co (0.2 Å from the plane) and Co on a site of the crystal's Si (1.7 Å from the plane). Sites here are named by their atoms in the clean cell. So a guest or vacancy in such an atom's place is really on the other sublattice, and its binding includes that antisite's removal, while the other element in its place restores the crystal's order.", "r²SCAN": -0.96, "PBEsol": -0.78, "RPBE": -0.77}], "agreement": {"margin": 0.05, "all methods": {"on_each_member's_sign": {"agree": 3, "disagree": 0}, "on_each_pair's_order": {"agree": 2, "disagree": 0, "too_close_to_tell": 1}}, "PBEsol against r²SCAN": {"on_each_member's_sign": {"agree": 3, "disagree": 0}, "on_each_pair's_order": {"agree": 2, "disagree": 0, "too_close_to_tell": 1}, "mean_difference": 0.107, "mean_absolute_difference_as_percent_of_the_mean_size": 12.7, "mean_absolute_difference_in_changes_between_members_as_percent_of_their_mean_size": 64.0}, "RPBE against r²SCAN": {"on_each_member's_sign": {"agree": 3, "disagree": 0}, "on_each_pair's_order": {"agree": 2, "disagree": 0, "too_close_to_tell": 1}, "mean_difference": 0.15, "mean_absolute_difference_as_percent_of_the_mean_size": 17.9, "mean_absolute_difference_in_changes_between_members_as_percent_of_their_mean_size": 36.0}}}, {"quantity": "change in the ideal work of separation, in eV for each guest, when the interface is parted into two free faces, with the guest on the face of the wire", "methods_and_checks": ["r²SCAN relaxations, from a learned potential's search, with the other methods as single points on those structures, scaled to their own lattices. They're at 0 K, with one guest in a small periodic cell. A guest is kept to its named sort of site, in the bulk too, though it may prefer another. In our tests on 6 cases at interfaces, twice the area moved the lowest segregation energy by 0.04 eV on average (8% of the mean size, and at most 0.11 eV), and the change in the work of separation by 0.07 eV on average (8% of the mean size, and at most 0.18 eV). Harder searches on other potentials found a form over 0.05 eV lower, in the bulk or at the interface, in none of 20 random cases, and on the faces in 4 of 20. None of those tests had a compound wire or SiO2. This sort missed its lab check, of the sign of a guest's effect on adhesion. With the guest in the lowest form that counted on either face, r²SCAN (in some cases r²SCAN+rVV10) had the right sign in 12 of 13 cases where it lowers a measured adhesion, and in 6 of 11 where it raises one (3 of 11 before we found values on oxides' faces unsound, and stopped counting them). With the guest kept on the wire's face those were 9 of 13 and 9 of 11. Most of the measurements are loose, and a bare face can be far more reactive than a real one."], "members": [{"member": "coincidence interface of B20 CoSi(001) with Ti-terminated TiN(111)", "note": "r²SCAN gives CoSi moments here that are probably that functional's error, and which have moved its values at such interfaces by up to about 30%. So the other methods are the better guide. In r²SCAN, at the interface, the cell without the guest is magnetic, which may be an artefact. In r²SCAN, PBEsol and RPBE, on the faces, the cell without the guest is magnetic, and the guest can change its moments. The clean CoSi parts more easily within itself, so this isn't where the joint would break, and its own atoms may also gain by staying on the other face.", "r²SCAN": 0.6, "PBEsol": 0.5, "RPBE": 0.41}, {"member": "coincidence interface of B20 CoSi(001) with Ta-terminated WC-type TaN(0001)", "note": "r²SCAN gives CoSi moments here that are probably that functional's error, and which have moved its values at such interfaces by up to about 30%. So the other methods are the better guide. In r²SCAN, at the interface, the cell without the guest is magnetic, which may be an artefact. In r²SCAN and RPBE, on the faces, the cell without the guest is magnetic, which may be an artefact. The clean CoSi parts more easily within itself, so this isn't where the joint would break, and its own atoms may also gain by staying on the other face.", "r²SCAN": 0.54, "PBEsol": 0.73, "RPBE": 0.6}, {"member": "coincidence interface of B20 CoSi(001) with O-terminated α-quartz SiO2(0001)", "note": "r²SCAN gives CoSi moments here that are probably that functional's error, and which have moved its values at such interfaces by up to about 30%. So the other methods are the better guide. In r²SCAN, PBEsol and RPBE, at the interface, the cell without the guest is magnetic, which may be an artefact. In r²SCAN, PBEsol and RPBE, on the faces, the cell without the guest is magnetic, and the guest can change its moments. The clean CoSi parts more easily within itself, so this isn't where the joint would break, and its own atoms may also gain by staying on the other face. So its faces are metastable, and the value of a guest that disturbs them is unsure by up to about 1.7 eV. The bare oxygen-rich face is far more reactive than a real one, and the lowest way of pairing its oxygens wasn't searched for. The clean interface already has Si on a site of the crystal's Co (0.2 Å from the plane) and Co on a site of the crystal's Si (1.7 Å from the plane). Sites here are named by their atoms in the clean cell. So a guest or vacancy in such an atom's place is really on the other sublattice, and its binding includes that antisite's removal, while the other element in its place restores the crystal's order.", "r²SCAN": -0.45, "PBEsol": -0.67, "RPBE": -0.6}], "agreement": {"margin": 0.05, "all methods": {"on_each_member's_sign": {"agree": 3, "disagree": 0}, "on_each_pair's_order": {"agree": 2, "disagree": 1}}, "PBEsol against r²SCAN": {"on_each_member's_sign": {"agree": 3, "disagree": 0}, "on_each_pair's_order": {"agree": 2, "disagree": 1}, "mean_difference": -0.0433, "mean_absolute_difference_as_percent_of_the_mean_size": 32.1, "mean_absolute_difference_in_changes_between_members_as_percent_of_their_mean_size": 39.0}, "RPBE against r²SCAN": {"on_each_member's_sign": {"agree": 3, "disagree": 0}, "on_each_pair's_order": {"agree": 2, "disagree": 1}, "mean_difference": -0.0933, "mean_absolute_difference_as_percent_of_the_mean_size": 25.2, "mean_absolute_difference_in_changes_between_members_as_percent_of_their_mean_size": 23.8}}}, {"quantity": "change in the ideal work of separation, in eV for each guest, when the interface is parted into two free faces, with the guest on the face of the other material", "methods_and_checks": ["r²SCAN relaxations, from a learned potential's search, with the other methods as single points on those structures, scaled to their own lattices. They're at 0 K, with one guest in a small periodic cell. A guest is kept to its named sort of site, in the bulk too, though it may prefer another. In our tests on 6 cases at interfaces, twice the area moved the lowest segregation energy by 0.04 eV on average (8% of the mean size, and at most 0.11 eV), and the change in the work of separation by 0.07 eV on average (8% of the mean size, and at most 0.18 eV). Harder searches on other potentials found a form over 0.05 eV lower, in the bulk or at the interface, in none of 20 random cases, and on the faces in 4 of 20. None of those tests had a compound wire or SiO2. This sort missed its lab check, of the sign of a guest's effect on adhesion. With the guest in the lowest form that counted on either face, r²SCAN (in some cases r²SCAN+rVV10) had the right sign in 12 of 13 cases where it lowers a measured adhesion, and in 6 of 11 where it raises one (3 of 11 before we found values on oxides' faces unsound, and stopped counting them). With the guest kept on the wire's face those were 9 of 13 and 9 of 11. Most of the measurements are loose, and a bare face can be far more reactive than a real one."], "members": [{"member": "coincidence interface of B20 CoSi(001) with Ti-terminated TiN(111)", "note": "r²SCAN gives CoSi moments here that are probably that functional's error, and which have moved its values at such interfaces by up to about 30%. So the other methods are the better guide. In r²SCAN, at the interface, the cell without the guest is magnetic, which may be an artefact. In r²SCAN, PBEsol and RPBE, on the faces, the cell without the guest is magnetic, and the guest can change its moments. The clean CoSi parts more easily within itself, so this isn't where the joint would break, and its own atoms may also gain by staying on the other face.", "r²SCAN": 1.49, "PBEsol": 1.69, "RPBE": 1.07}, {"member": "coincidence interface of B20 CoSi(001) with Ta-terminated WC-type TaN(0001)", "note": "r²SCAN gives CoSi moments here that are probably that functional's error, and which have moved its values at such interfaces by up to about 30%. So the other methods are the better guide. In r²SCAN, at the interface, the cell without the guest is magnetic, which may be an artefact. In r²SCAN and RPBE, on the faces, the cell without the guest is magnetic, which may be an artefact. The clean CoSi parts more easily within itself, so this isn't where the joint would break, and its own atoms may also gain by staying on the other face.", "r²SCAN": 1.15, "PBEsol": 1.55, "RPBE": 0.9}], "agreement": {"margin": 0.05, "all methods": {"on_each_member's_sign": {"agree": 2, "disagree": 0}, "on_each_pair's_order": {"agree": 1, "disagree": 0}}, "PBEsol against r²SCAN": {"on_each_member's_sign": {"agree": 2, "disagree": 0}, "on_each_pair's_order": {"agree": 1, "disagree": 0}, "mean_difference": 0.3, "mean_absolute_difference_as_percent_of_the_mean_size": 22.7, "mean_absolute_difference_in_changes_between_members_as_percent_of_their_mean_size": 58.8}, "RPBE against r²SCAN": {"on_each_member's_sign": {"agree": 2, "disagree": 0}, "on_each_pair's_order": {"agree": 1, "disagree": 0}, "mean_difference": -0.335, "mean_absolute_difference_as_percent_of_the_mean_size": 25.4, "mean_absolute_difference_in_changes_between_members_as_percent_of_their_mean_size": 50.0}}}]}